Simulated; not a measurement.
{"formula": "Ag3AsO4", "space_group": "P-43n", "property": "electric field gradients and quadrupole couplings", "method": {"name": "r²SCAN", "program": "dft", "known_error": "In our tests on 74 crystals, 83 quadrupole couplings of various elements lay typically 10% from the measured ones, and within 25% four times in five, though small ones can be far off."}, "notes": ["The gradients are for atoms at rest. Vzz is the tensor's principal value of largest size. A coupling is the size of eQVzz/h, for the isotope's tabulated quadrupole moment Q (Stone, IAEA, INDC(NDS)-0833, 2021).", "The remaining notes are on the crystal's structure and ground state.", "A real form can lie above another if it is made at high pressure or temperature. DFT can also misrank two forms, as r²SCAN puts rutile above anatase, and hcp Co above bcc.", "r²SCAN puts Cu's and Ag's filled d levels too high, so such a compound's gap is typically 0.8 to 1.5 eV too narrow, and can close."], "caution": "The crystal's structure or ground state is in some doubt; see the notes after the results.", "values": {"sites": {"Ag": {"Vzz_1e21_V_per_m2": 14.4, "asymmetry": 0.0}, "As": {"Vzz_1e21_V_per_m2": 0.0}, "O": {"Vzz_1e21_V_per_m2": 11.5, "asymmetry": 0.0, "Vzz_axis": "along ⟨111⟩ (towards a neighbouring As)", "isotope": "17O", "quadrupole_coupling_size_MHz": 7.13, "highest_NQR_line_MHz": 2.14}}}, "structure": {"cell": {"a": 6.139}, "sites": [["Ag", "6c", 0.25, 0.5, 0], ["As", "2a", 0, 0, 0], ["O", "8e", 0.1601, 0.1601, 0.1601]], "relaxed_in": "r²SCAN", "starting_structure": "a calculated one from the Materials Project"}, "ground_state": {"method": "r²SCAN", "program": "dft", "energy_above_hull_meV_per_atom": 9, "magnetic_order": "none"}, "notes_on_the_results": {"notes": ["By Löwdin's projections, O's p orbital along the axis of Vzz holds 1.49 electrons, and the two across it 1.79 each on average. These counts move charge from anions to cations, so they compare only between sites with like neighbours, and to about 0.03 electron. They can explain a change of tens of percent in a gradient, but no smaller one.", "The remaining notes are on the crystal's structure and ground state.", "The crystal lies 9 meV per atom above another structure of this formula, one built by analogy with a form of Ag₃VO₄, in space group C2/c."]}, "run_times": {"this_property": ["r²SCAN single point with electric field gradients, 2 runs (16 atoms): 16 s (864 k-points) and 17 s (500 k-points) on 4 vCPUs (AMD EPYC).", "r²SCAN single point (16 atoms, 500 k-points): 18 s on 4 vCPUs (AMD EPYC).", "Together these used 3.4 vCPU-minutes."]}}